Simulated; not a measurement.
{"material": "LiPtIn2", "space_group": "Fm-3m (225)", "method": "Plane-wave PAW DFT in our DFT code, on a perfect, fully ordered crystal, which may really be disordered, or stable only at another pressure or temperature. The main method, r²SCAN, relaxed it at 0 K within its space group, and searched its primitive cell for a lower electronic or magnetic state. Its Fermi surface is in r²SCAN, PBEsol, LAK (the meta-GGA of Lebeda, Aschebrock and Kümmel), HSE06 and r²SCAN with spin–orbit coupling, all from that structure and any moments, with no further search. Spin–orbit coupling is left out unless it's named. The interpolated bands were cut into sheets at a row of energies, for a thermal mean at 295 K, and Chambers's formula was summed over the electrons' semiclassical orbits on them, without magnetic breakdown. Except in any section on phonons, the scattering isn't calculated. Every state is assumed to have either the same mean free path λ or the same relaxation time, whose size then cancels from the weak-field Hall coefficient.", "definitions": "The Hall tensor R is that of E = (R B) × J, and is negative for electrons. Its mean is a third of its trace. The Hall density is 1/|eR|, from that mean, and counts the carriers only for a single round pocket. ρλ is the resistivity times an equal path, and its mean is that of the mean conductivity. The Hall mobility is the size of the mean R over the mean resistivity, so in an anisotropic metal it mixes directions. It's left out where the anisotropy is extreme, or puts it above the mobility for every choice of axes. The ballistic conductance is per area of the named plane. x lies along a, y in the plane of a and b, and z at right angles to both.", "tests": "Our tests, as shares of a Hall tensor's largest component (or of 0.5e-10 m³/C, if that is more), for assumed scattering: in the main method, finer meshes and sheets moved about 4,000 metals' tensors at 0 K by a median 0.3%, about one in 100 by over 10%, and the worst by 56%. Our own sum over the triangles stands in for the orbits where the usual sheets failed, where ρλ differs over tenfold between directions, or where the tensors at 0 and 295 K lie very far apart. In PBEsol, VASP with BoltzTraP2 repeated 131 cells of up to 8 atoms within a median 2.5% for equal paths and 5% for equal times, though a tenth were over about 20% off, and the worst 73%. The finer settings moved the mean transverse magnetoresistance at 100 T nm by a median 0.3% of itself and up to 20%, where it's over 0.001%. HSE06's k-mesh is twice as coarse as the others', and neither it nor the phonons' meshes were tested.", "lab_check": "Our Hall coefficients missed their lab check, which was fixed beforehand for equal paths. In 15 nonmagnetic compounds at room temperature, two of them silicides and none an aluminide, the main method's differed from the measured ones by a median 59%, with one sign wrong, and 5 of 14 elements' signs were wrong too. For equal times the compounds' differed by 57%, with no sign wrong. With the phonons' own scattering they differed by 39%, with no sign wrong, in the 14 that gave a value. Most of the measurements are of films or were read off figures, and three doubtful ones were left out. Other studies of three of our worst misses, which we looked for only afterwards, differ from those used by up to tenfold and lie nearer to ours, so these figures may overstate our errors up to twofold.", "series": ["Crystals in Fm-3m with 2 In, 1 Li and 1 X in the primitive cell: Hall coefficients", "Crystals in Fm-3m with 1 Li, 1 Pt and 2 X in the primitive cell: Hall coefficients"], "with_the_phonons'_scattering": {"method": "The linearised Boltzmann equation was solved at 295 K, at each functional's own 0 K lattice and without spin–orbit coupling, with harmonic phonons and their couplings from density-functional perturbation theory. It leaves out thermal expansion, anharmonicity, defects and all other scattering. The mean free path is ρλ over the resistivity, averaged over three axes.", "by_method": {"r²SCAN": {"Hall_coefficient_1e-10_m3_C": 1.33, "resistivity_uohm_cm": 8.94, "mean_free_path_nm": 13.3, "Hall_mobility_cm2_V_s": 15.0, "cell_lengths_A": [6.543, 6.543, 6.543]}, "PBEsol": {"Hall_coefficient_1e-10_m3_C": 1.65, "resistivity_uohm_cm": 11.1, "mean_free_path_nm": 10.5, "Hall_mobility_cm2_V_s": 15.0, "cell_lengths_A": [6.512, 6.512, 6.512]}, "RPBE": {"Hall_coefficient_1e-10_m3_C": 2.01, "resistivity_uohm_cm": 9.36, "mean_free_path_nm": 13.9, "Hall_mobility_cm2_V_s": 21.0, "cell_lengths_A": [6.688, 6.688, 6.688]}}, "the_resistivity's_lab_check": "This method missed its lab check. At room temperature the main method differed from the measured phonon-limited resistivities of 10 compounds by a factor of 1.6 on average (7 too low). Studies of one compound can differ by 70%. It differed from 16 less certain values, most of which include defects' resistance, by a factor of 1.9 on average (15 too low)."}, "Hall_coefficient_at_295_K_for_assumed_scattering_1e-10_m3_C": {"r²SCAN": {"equal_mean_free_paths": 2.42, "equal_relaxation_times": 1.76}, "PBEsol": {"equal_mean_free_paths": 2.69, "equal_relaxation_times": 1.81}, "LAK": {"equal_mean_free_paths": 2.49, "equal_relaxation_times": 2.11}, "HSE06": {"equal_mean_free_paths": 2.48, "equal_relaxation_times": 1.69}, "r²SCAN with spin–orbit coupling": {"equal_mean_free_paths": 2.69, "equal_relaxation_times": 2.1}}, "its_mean_for_equal_paths": {"sign": "All 5 methods with a value have it positive, though they share that assumption.", "range_across_methods_1e-10_m3_C": 0.27, "as_percent_of_their_mean_size": 11.0}, "from_that_mean": {"r²SCAN": {"sign": "as of holes", "Hall_density_1e22_per_cm3": 2.58, "Hall_density_per_atom": 0.451, "Hall_mobility_for_each_nm_of_path_cm2_V_s": 2.04}, "PBEsol": {"sign": "as of holes", "Hall_density_1e22_per_cm3": 2.32, "Hall_density_per_atom": 0.406, "Hall_mobility_for_each_nm_of_path_cm2_V_s": 2.26}, "LAK": {"sign": "as of holes", "Hall_density_1e22_per_cm3": 2.51, "Hall_density_per_atom": 0.439, "Hall_mobility_for_each_nm_of_path_cm2_V_s": 2.08}, "HSE06": {"sign": "as of holes", "Hall_density_1e22_per_cm3": 2.52, "Hall_density_per_atom": 0.441, "Hall_mobility_for_each_nm_of_path_cm2_V_s": 2.07}, "r²SCAN with spin–orbit coupling": {"sign": "as of holes", "Hall_density_1e22_per_cm3": 2.32, "Hall_density_per_atom": 0.406, "Hall_mobility_for_each_nm_of_path_cm2_V_s": 2.13}}, "by_band_in_r²SCAN_for_equal_paths": {"about": "The bands near the Fermi level, upwards in energy, but for those with next to no part. Two that a screw axis sticks together on a face of the zone count as one.", "bands": [{"percent_of_the_conductivity": 9.4, "part_of_the_mean_Hall_coefficient_1e-10_m3_C": 0.614}, {"percent_of_the_conductivity": 38.4, "part_of_the_mean_Hall_coefficient_1e-10_m3_C": 1.37}, {"percent_of_the_conductivity": 52.2, "part_of_the_mean_Hall_coefficient_1e-10_m3_C": 0.441}]}, "magnetoresistance": {"about": "The rise of the resistivity in a field, in % and to no finer than 0.001, for equal paths. It depends only on the field times the path. A mean is over fields and currents along x, y and z. These values have no lab check.", "transverse_mean": {"r²SCAN": {"100 T nm": 1.0, "1000 T nm": 25.0}, "PBEsol": {"100 T nm": 1.1, "1000 T nm": 28.0}, "LAK": {"100 T nm": 1.1, "1000 T nm": 24.0}, "HSE06": {"100 T nm": 0.94, "1000 T nm": 24.0}, "r²SCAN with spin–orbit coupling": {"100 T nm": 0.56, "1000 T nm": 22.0}}, "longitudinal_mean": {"r²SCAN": {"100 T nm": 0.86, "1000 T nm": 20.0}, "PBEsol": {"100 T nm": 1.0, "1000 T nm": 21.0}, "LAK": {"100 T nm": 0.68, "1000 T nm": 18.0}, "HSE06": {"100 T nm": 0.71, "1000 T nm": 19.0}, "r²SCAN with spin–orbit coupling": {"100 T nm": 0.51, "1000 T nm": 18.0}}}, "Fermi_surface": {"r²SCAN": {"rho_lambda_1e-16_ohm_m2": 11.9, "mean_speed_1e5_m_s": 12.7, "ballistic_conductance_1e15_S_m2": {"(001)": 0.637, "(110)": 0.615, "(111)": 0.644}}, "PBEsol": {"rho_lambda_1e-16_ohm_m2": 11.9, "mean_speed_1e5_m_s": 11.8, "ballistic_conductance_1e15_S_m2": {"(001)": 0.631, "(110)": 0.618, "(111)": 0.638}}, "LAK": {"rho_lambda_1e-16_ohm_m2": 12.0, "mean_speed_1e5_m_s": 13.2, "ballistic_conductance_1e15_S_m2": {"(001)": 0.63, "(110)": 0.611, "(111)": 0.643}}, "HSE06": {"rho_lambda_1e-16_ohm_m2": 12.0, "mean_speed_1e5_m_s": 14.1, "ballistic_conductance_1e15_S_m2": {"(001)": 0.628, "(110)": 0.611, "(111)": 0.642}}, "r²SCAN with spin–orbit coupling": {"rho_lambda_1e-16_ohm_m2": 12.6, "mean_speed_1e5_m_s": 11.7, "ballistic_conductance_1e15_S_m2": {"(001)": 0.589, "(110)": 0.581, "(111)": 0.613}}}, "at_0_K": {"Hall_coefficient_1e-10_m3_C": {"r²SCAN": {"equal_mean_free_paths": 2.42, "equal_relaxation_times": 1.75}}, "largest_change_of_a_component_with_finer_meshes_and_sheets_in_r²SCAN": {"equal_mean_free_paths": {"1e-10_m3_C": 0.003, "percent_of_the_largest_component": 0.1}, "equal_relaxation_times": {"1e-10_m3_C": 0.001, "percent_of_the_largest_component": 0.1}}}, "copper_calculated_likewise": {"Hall_coefficient_at_295_K_1e-10_m3_C": {"with_the_phonons'_scattering": {"r²SCAN": -0.399, "PBEsol": -0.389, "RPBE": -0.477}, "equal_mean_free_paths": {"r²SCAN": -0.357, "PBEsol": -0.358, "LAK": -0.35, "HSE06": -0.375}, "equal_relaxation_times": {"r²SCAN": -0.452, "PBEsol": -0.453, "LAK": -0.444, "HSE06": -0.472}}, "transverse_magnetoresistance_at_100_T_nm_percent": {"r²SCAN": 0.027, "PBEsol": 0.027, "LAK": 0.027, "HSE06": 0.028}}, "structure_in_r²SCAN": {"conventional_cell": {"lengths_A": [6.5433, 6.5433, 6.5433], "angles_deg": [90.0, 90.0, 90.0]}, "primitive_vectors_A": [[0.0, 3.2717, 3.2717], [3.2717, 0.0, 3.2717], [3.2717, 3.2717, 0.0]], "fractional_sites": [["Li", 0.0, 0.0, 0.0], ["Pt", 0.5, 0.5, 0.5], ["In", 0.25, 0.25, 0.25], ["In", 0.75, 0.75, 0.75]]}, "run_times": ["r²SCAN relaxation of the crystal, with a search for lower electronic states, in our DFT code (4 atoms): 61 s on 32 vCPUs (Intel Xeon).", "r²SCAN Fermi sheets at 295 K, with their orbits in a magnetic field, in our DFT code (4 atoms): 153 s on 16 vCPUs (Intel Xeon).", "r²SCAN Fermi sheets at 0 K, with their orbits in a magnetic field, in our DFT code, 2 runs (4 atoms): 24 to 58 s each on 16 vCPUs (Intel Xeon).", "PBEsol Fermi sheets at 295 K, with their orbits in a magnetic field, in our DFT code (4 atoms): 113 s on 16 vCPUs (Intel Xeon).", "LAK Fermi sheets at 295 K, with their orbits in a magnetic field, in our DFT code (4 atoms): 67 s on 16 vCPUs (AMD EPYC).", "HSE06 Fermi sheets at 295 K, with their orbits in a magnetic field, in our DFT code (4 atoms): 68 s on 16 vCPUs (AMD EPYC).", "r²SCAN with spin–orbit coupling Fermi sheets at 295 K, with their orbits in a magnetic field, in our DFT code (4 atoms): 140 s on 16 vCPUs (AMD EPYC 9755).", "r²SCAN phonons and their Hall coefficient, in our DFT code (4 atoms): 563 s on 32 vCPUs (AMD EPYC).", "PBEsol relaxation of the crystal, with a search for lower electronic states, in our DFT code (4 atoms): 26 s on 32 vCPUs (AMD EPYC).", "PBEsol phonons and their Hall coefficient, in our DFT code (4 atoms): 328 s on 32 vCPUs (AMD EPYC).", "RPBE relaxation of the crystal, with a search for lower electronic states, in our DFT code (4 atoms): 40 s on 32 vCPUs (Intel Xeon).", "RPBE phonons and their Hall coefficient, in our DFT code (4 atoms): 459 s on 32 vCPUs (Intel Xeon)."]}